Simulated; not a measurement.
{"formula": "NaSr3Br7", "space_group": "Cmcm", "property": "electric field gradients and quadrupole couplings", "method": {"name": "r²SCAN+rVV10", "program": "dft", "known_error": "In our tests on 74 crystals, 83 quadrupole couplings of various elements lay typically 10% from the measured ones, and within 25% four times in five, though small ones can be far off."}, "notes": ["The gradients are for atoms at rest. Vzz is the tensor's principal value of largest size. A coupling is the size of eQVzz/h, for the isotope's tabulated quadrupole moment Q (Stone, IAEA, INDC(NDS)-0833, 2021). A site's number counts its element's sites in the structure's order.", "The remaining notes are on the crystal's structure and ground state.", "The gap of a halide in r²SCAN+rVV10 is typically 25 to 35% too narrow, by our tests."], "caution": "Some of these results are doubtful; see the notes after them.", "values": {"sites": {"Na": {"Vzz_1e21_V_per_m2": 0.78, "asymmetry": 0.87, "isotope": "23Na", "quadrupole_coupling_size_MHz": 1.97, "highest_NQR_line_MHz": 1.1}, "Sr1": {"Vzz_1e21_V_per_m2": -1.85, "asymmetry": 0.06, "isotope": "87Sr", "quadrupole_coupling_size_MHz": 13.6, "highest_NQR_line_MHz": 2.27}, "Sr2": {"Vzz_1e21_V_per_m2": 2.29, "asymmetry": 0.39, "isotope": "87Sr", "quadrupole_coupling_size_MHz": 16.9, "highest_NQR_line_MHz": 2.78}, "Br1": {"Vzz_1e21_V_per_m2": -5.68, "asymmetry": 0.7, "Vzz_axis": "along c", "isotope": "79Br", "quadrupole_coupling_size_MHz": 42.4, "highest_NQR_line_MHz": 22.8}, "Br2": {"Vzz_1e21_V_per_m2": -7.49, "asymmetry": 0.9, "Vzz_axis": "along a", "isotope": "79Br", "quadrupole_coupling_size_MHz": 55.9, "highest_NQR_line_MHz": 31.5}, "Br3": {"Vzz_1e21_V_per_m2": -1.43, "asymmetry": 0.63, "Vzz_axis": "along c", "isotope": "79Br", "quadrupole_coupling_size_MHz": 10.7, "highest_NQR_line_MHz": 5.67}, "Br4": {"Vzz_1e21_V_per_m2": 5.99, "asymmetry": 0.62, "Vzz_axis": "at 73° to its shortest bond (to Na)", "isotope": "79Br", "quadrupole_coupling_size_MHz": 44.7, "highest_NQR_line_MHz": 23.7}}}, "structure": {"cell": {"a": 10.423, "b": 14.316, "c": 9.985}, "sites": [["Na", "4a", 0, 0, 0], ["Sr", "4b", 0, 0.5, 0], ["Sr", "8g", 0.2241, 0.227, 0.25], ["Br", "4c", 0, 0.0903, 0.25], ["Br", "4c", 0, 0.3674, 0.25], ["Br", "4c", 0, 0.6378, 0.25], ["Br", "16h", 0.2311, 0.1239, 0.5293]], "relaxed_in": "r²SCAN+rVV10", "starting_structure": "a calculated one from the Alexandria database"}, "ground_state": {"method": "r²SCAN+rVV10", "program": "dft", "energy_above_hull_meV_per_atom": 63, "magnetic_order": "none"}, "notes_on_the_results": {"notes": ["By Löwdin's projections, Br1's p orbital along the axis of Vzz holds 1.89 electrons, and the two across it 1.84 each on average; Br2's p orbital along the axis of Vzz holds 1.83 electrons, and the two across it 1.80 each on average; Br4's p orbital along the axis of Vzz holds 1.82 electrons, and the two across it 1.85 each on average. These counts move charge from anions to cations, so they compare only between sites with like neighbours, and to about 0.03 electron. In our tests an imbalance of under 0.2 electron followed the gradient poorly.", "Where the asymmetry is near 1, Vzz's sign and axis say little."]}, "run_times": {"this_property": ["r²SCAN+rVV10 single point with electric field gradients (22 atoms, 60 k-points): 7 s on 16 vCPUs (AMD EPYC).", "r²SCAN+rVV10 single point (22 atoms, 60 k-points): 24 s on 16 vCPUs (Intel Xeon).", "Together these used 8.3 vCPU-minutes."]}}